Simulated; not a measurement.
{"material": "A free film of polar orthorhombic (Pca2₁) Hf0.5Zr0.5O2 with (101) faces, 8 layers of cations thick, at its crystal's own lattice, with 3 × (O replaced by NH) on each face of the cell", "series": ["A free film of polar orthorhombic (Pca2₁) Hf0.5Zr0.5O2 with (101) faces, 8 layers of cations thick, at its crystal's own lattice, with both faces ended alike. What changes is the ending.", "A free film of a compound in the phase polar orthorhombic (Pca2₁) with (101) faces, 8 layers of cations thick, at its crystal's own lattice, with 3 × (O replaced by NH) on each face of the cell. What changes is the compound.", "A free film of Hf0.5Zr0.5O2 with faces that come from the fluorite cube's {110}, 8 layers of cations thick, at its crystal's own lattice, with 3 × (O replaced by NH) on each face of the cell. What changes is the phase and its face.", "A free film of polar orthorhombic (Pca2₁) Hf0.5Zr0.5O2 with (101) faces, 8 layers of cations thick, at its crystal's own lattice, with n × (O replaced by NH) on each face of the cell. What changes is the number n."], "method": "Plane-wave PAW DFT in VASP 6.6.1, with static nuclei and a 600 eV cutoff, on a neutral periodic film of Zr8Hf8O26N6H6 with 14 Å of vacuum and a dipole correction. It was cut from the crystal's r²SCAN+rVV10 structure (indexed on a cell of 5.248, 5.039 and 5.061 Å at 90.0°, 90.2° and 90.0°), with a face of 5.039 × 7.304 Å at 90.0°. Hf and Zr fill alternate planes, which cross the film. Energies are on a 2×1 k-mesh that is shifted off Γ. Levels are on a 2×2 one with Γ, which can miss a band's edge, and so are HSE06's energies, as differences from r²SCAN+rVV10's. One-shot HSE06 is HSE06's energy and levels on r²SCAN+rVV10's orbitals, without self-consistency. There is no vibrational energy, substrate or electrode. The learned potential PET-MAD, with an electrostatic term of ours, relaxed 1458 arrangements of a face on 1 cut of the crystal, with the inside held, and then 85 whole films. It also relaxed 5 starts made from the forms that like films take at another thickness or strain, in a smaller cell or in a like compound, or from its own with Hf and Zr exchanged. This film comes from such a start. With steps from PET-MAD, r²SCAN+rVV10 relaxed 6 structures, and this is the lowest that keeps the phase. The others ended -0.02, +0.43, -0.63, +1.00 and +1.19 eV from it. No larger cell was searched, and no other phase unless this film or a like one fell into it. Every atom was free, with no symmetry. The other functionals' values are single points on that structure and on its crystal's. By our own marks, a film keeps its phase if at most a twentieth of its middle layers' bonds break, as few are new, and as vectors they lie within 0.35 Å of the crystal's on average. A bond that moves by over 1.2 Å counts as broken.", "known_errors": ["We have no measured energy for this sort of ending.", "The crystals' ionisation energies in HSE06, one-shot or self-consistent, against 9 from photoemission on oxides and GaN: 7% off on average (our mark is 10%), and 3 are too large in size; the changes between them are 71% off (mark 50%), and 24 of 27 go the right way. This missed our marks.", "A search with twice the effort, from another seed, found a lower form, by over 0.02 J/m², in 3 of 34 films with an ending or moved ions that keep their phase. The largest gain was 0.09 J/m², or 8% of their mean surface energy.", "The records give the forms so found, but a film with no such start may have missed as much.", "With hydrogen on the faces, the levels depend on which of several nearly tied arrangements is lowest. In 33 of our first 94 watered films with several forms, those within 0.1 eV of each other differed by over 0.5 eV in the vacuum's step, and by up to 1.9 eV, or 30% of an ionisation energy.", "In PBEsol, Quantum ESPRESSO's energies for each area differ from VASP's by 1.1% on average, in 82 of our bare films.", "On average over the 306 of our bare Hf0.5Zr0.5O2 films that had both, one-shot HSE06 differs from self-consistent HSE06 by 0.2% in the energy for each area, +0.05 eV (+0.6%) in the ionisation energy and +0.13 eV (+2.4%) in the gap."], "doubts": ["Some of these results are doubtful; see the notes after them."], "thickness_at_the_crystal's_density_nm": 1.45, "r²SCAN+rVV10_phase": "Of the 81 bonds that its middle has as cut, it has broken 1, and it has made 1 new. As vectors they lie 0.25 Å from the crystal's. The coordination there is 6.4. So it keeps its phase. It is only metastable, as another film that was found lies 0.63 eV a cell (39 meV per cation) lower in r²SCAN+rVV10, at the same lattice. Of the 81 bonds that that one's middle has as cut, it has broken 12, and it has made 9 new. As vectors they lie 0.67 Å from the crystal's. The coordination there is 6.7. So it has left its phase, as it was cut. Of the compound's crystals that we calculated, each turned and strained to fit, the nearest to its middle is polar orthorhombic (Pca2₁), with the atoms a root-mean-square 0.16 Å off, and the next is tetragonal (P4₂/nmc), at 0.36 Å. That is no close fit.", "energies": {"about": "The film's energy over that of its crystal and the gases, for the area of its two faces, so it's their mean. The cell takes up 6 NH3 and gives off 6 H2O, as free molecules at 0 K.", "excess_energy_J_per_m2": {"r²SCAN+rVV10": 3.451, "r²SCAN": 3.215, "PBEsol": 2.96, "LDA": 3.237, "one-shot HSE06": 2.93, "HSE06": 2.924, "spread_as_percent_of_the_main_value": 15}, "the_compound's_usual_phase": "monoclinic (P2₁/c)", "the_film's_energy_over_that_phase's_crystal_and_the_gases_meV_per_cation": {"r²SCAN+rVV10": 1029.6, "r²SCAN": 977.6, "PBEsol": 905.0, "LDA": 972.8, "one-shot HSE06": 907.6, "HSE06": 906.0}, "its_own_crystal's_part_of_that_meV_per_cation": {"r²SCAN+rVV10": 38.7, "r²SCAN": 54.6, "PBEsol": 55.2, "LDA": 43.3, "one-shot HSE06": 66.1, "HSE06": 66.5}, "coverage": "8.15 × (O replaced by NH) per nm²", "energy_of_the_change_from_the_bare_film_eV": {"for": "each (O replaced by NH)", "r²SCAN+rVV10": 0.953, "r²SCAN": 0.968, "PBEsol": 0.864, "LDA": 0.904, "one-shot HSE06": 0.863, "HSE06": 0.864, "methods_agree_on_the_sign": "yes"}}, "r²SCAN+rVV10_stress": {"about": "The film's stress beyond its crystal's, as the mean of its two faces. It's positive where a face would shrink, and x is along the cell's first axis.", "excess_stress_N_per_m": {"xx": -3.5, "yy": 2.1, "xy": 0.64}}, "r²SCAN+rVV10_polarisation": {"the_crystal's_bound_charge_by_formal_charges": "0.87 e on each face of the cell (38 μC/cm²), positive on the bottom", "cations'_mean_shift_against_the_anions_along_x_y_and_the_normal_A": {"in_the_crystal": [0.0, -0.211, -0.197], "in_the_film's_middle": [-0.007, -0.149, -0.06]}, "about_that_shift": "The film's is the crystal's, plus the mean change in each middle cation's offset from the centre of the 8 anions that are its nearest in the unstrained crystal.", "that_shift_in_the_middle_along_the_crystal's_as_percent_of_it": 52}, "levels_eV": {"the_top's_vacuum_over_the_bottom's": {"r²SCAN+rVV10": 1.78, "r²SCAN": 1.79, "PBEsol": 1.6, "LDA": 1.57, "HSE06": 1.9}, "about_the_edges": "Against the vacuum beside each face. The film's own edges are its last filled and first empty levels, wherever in the film they lie. The crystal's edges are those of the bulk, placed by the mean potential at the middle layers' cations, so they leave out surface states and confinement.", "the_film's_own_edges": {"r²SCAN+rVV10": {"top": {"ionisation_energy": 5.46, "electron_affinity": 2.93}, "bottom": {"ionisation_energy": 3.69, "electron_affinity": 1.16}, "gap": 2.53}, "one-shot HSE06": {"top": {"ionisation_energy": 6.12, "electron_affinity": 2.51}, "bottom": {"ionisation_energy": 4.35, "electron_affinity": 0.74}, "gap": 3.62}, "HSE06": {"top": {"ionisation_energy": 6.09, "electron_affinity": 2.77}, "bottom": {"ionisation_energy": 4.19, "electron_affinity": 0.87}, "gap": 3.32}}, "the_crystal's_edges": {"r²SCAN+rVV10": {"top": {"ionisation_energy": 6.7, "electron_affinity": 2.2}, "bottom": {"ionisation_energy": 4.93, "electron_affinity": 0.43}, "gap": 4.5}, "one-shot HSE06": {"top": {"ionisation_energy": 7.45, "electron_affinity": 1.73}, "bottom": {"ionisation_energy": 5.68, "electron_affinity": -0.04}, "gap": 5.72}, "HSE06": {"top": {"ionisation_energy": 7.44, "electron_affinity": 1.8}, "bottom": {"ionisation_energy": 5.54, "electron_affinity": -0.09}, "gap": 5.63}}, "change_in_the_crystal's_ionisation_energy_from_the_bare_film_as_the_faces'_mean": {"r²SCAN+rVV10": -0.84, "one-shot HSE06": -0.84, "HSE06": -0.87, "methods_agree_on_the_sign": "yes"}}, "r²SCAN+rVV10_structure": {"about": "Coordinations are Hoppe's effective ones, with their weighted bond lengths. An anion's charge is Bader's, with its hydrogens'. A face's anions are those down to 1.2 Å under its outer layer of cations.", "space_group_within_0.05_A": "P1", "its_cut_leaves_two_like_faces": false, "the_crystal": {"coordination": 6.8, "bond_A": 2.139, "bader_charge_e": 2.67, "anions": ["4 O on 3 cations at 2.11 Å, -1.33 e", "4 O on 4 cations at 2.18 Å, -1.34 e"]}, "layers_of_cations_from_the_top": {"coordination": [5.1, 6.3, 6.6, 6.2, 6.3, 6.4, 6.1, 4.8], "bond_A": [2.094, 2.144, 2.144, 2.115, 2.119, 2.135, 2.128, 2.086], "bader_charge_e": [2.51, 2.61, 2.67, 2.67, 2.67, 2.65, 2.58, 2.48]}, "spacings_between_them_A": [1.61, 1.923, 1.846, 1.824, 1.889, 1.891, 1.527], "their_changes_from_the_crystal's_percent": [-11.4, 5.7, 1.5, 0.3, 3.9, 4.0, -16.0], "each_face's_anions_and_any_foreign_ones_inside": {"top": ["1 NH on 3 cations at 2.26 Å, -1.25 e", "1 NH2 on 1 cation at 2.06 Å, -0.62 e", "3 O on 3 cations at 2.09 Å, -1.31 e"], "bottom": ["1 NH on 3 cations at 2.24 Å, -1.19 e", "1 NH2 on 2 cations at 2.33 Å, -0.67 e", "1 O on 2 cations at 2.00 Å, -1.25 e", "1 O on 3 cations at 2.12 Å, -1.36 e"], "inside": ["2 N on 4 cations at 2.14 Å, -1.66 e"]}, "cell_A": [[5.039, 0.0, 0.0], [0.0, 7.304, 0.0], [0.0, 0.0, 31.4]], "fractional_positions": {"H": "0.8266 0.1157 0.7777; 0.0082 0.3011 0.7727; 0.3927 0.0195 0.7216; 0.5375 0.3073 0.2519; 0.6100 0.7556 0.2508; 0.3419 0.7754 0.2223", "N": "0.8822 0.2156 0.7573; 0.5266 0.0006 0.6973; 0.4510 0.7177 0.6349; 0.5224 0.0032 0.3384; 0.4050 0.2773 0.2755; 0.4097 0.7739 0.2529", "O": "0.4850 0.4863 0.7014; 0.9713 0.5230 0.6915; 0.0549 0.2017 0.6599; 0.9448 0.8307 0.6376; 0.5285 0.2654 0.6323; 0.9672 0.4836 0.5982; 0.5546 0.9878 0.5794; 0.0733 0.0914 0.5755; 0.5098 0.5102 0.5673; 0.0554 0.7448 0.5387; 0.4851 0.2355 0.5194; 0.9590 0.3492 0.5152; 0.5323 0.7780 0.5137; 0.9671 0.0085 0.4809; 0.5407 0.4970 0.4615; 0.0653 0.6105 0.4549; 0.4953 0.0347 0.4533; 0.0714 0.2703 0.4223; 0.4919 0.7568 0.4051; 0.9694 0.8736 0.3986; 0.5461 0.2921 0.3933; 0.9958 0.5266 0.3554; 0.0427 0.1424 0.3384; 0.4902 0.5557 0.3378; 0.9769 0.8035 0.2973; 0.8826 0.4100 0.2773", "Hf": "0.7458 0.2702 0.6969; 0.2429 0.4689 0.6462; 0.7460 0.7299 0.5828; 0.2712 0.9936 0.5239; 0.7549 0.2518 0.4638; 0.2821 0.5071 0.4053; 0.7514 0.7714 0.3516; 0.2584 0.0216 0.2926", "Zr": "0.6886 0.7291 0.6851; 0.2889 0.9988 0.6333; 0.7434 0.2634 0.5742; 0.2758 0.5210 0.5155; 0.7520 0.7828 0.4595; 0.2861 0.0467 0.3977; 0.7072 0.2938 0.3309; 0.1900 0.5484 0.2926"}}, "notes_on_the_results": {"doubts": ["By formal charges, the crystal's polarisation and any moved ions leave over 11 μC/cm² on each face. So its energy and stress include those of the field and the changed polarisation throughout it, and aren't its faces' own.", "Any faces with which it leaves its phase are passed over, so its faces needn't be those that it has at other thicknesses.", "The bare film that its change counts from is only metastable, 0.21 J/m² over one that has left the phase, in r²SCAN+rVV10.", "No barrier towards the lower film was calculated, so this one may only rest on a shoulder on the way there."]}, "run_times": ["a crystal's r²SCAN+rVV10 relaxation in VASP, with steps from PET-MAD, 5 runs (12 to 24 atoms): 246 to 776 s each on 16 vCPUs (AMD EPYC, Intel Xeon).", "a search of the faces with the learned potential PET-MAD, 5 runs (48 to 54 atoms): 270 to 969 s each on 16 vCPUs (AMD EPYC, Intel Xeon).", "a film's r²SCAN+rVV10 relaxation in VASP, with steps from PET-MAD, 11 runs (48 to 54 atoms): 359 to 1,364 s each on 16 vCPUs (AMD EPYC, Intel Xeon).", "relaxations with the learned potential PET-MAD, 6 runs (48 to 54 atoms): 37 to 87 s each on 8 vCPUs (AMD EPYC, Intel Xeon).", "a film's single points in VASP, in r²SCAN+rVV10, r²SCAN, PBEsol and the LDA, with Bader's charges by critic2, 2 runs (48 to 54 atoms): 670 to 1,227 s each on 16 vCPUs (AMD EPYC).", "a film's one-shot HSE06 single point in VASP, after one in r²SCAN+rVV10, 2 runs (48 to 54 atoms): 612 to 998 s each on 16 vCPUs (AMD EPYC).", "a film's HSE06 single point in VASP, after one in r²SCAN+rVV10, 2 runs (48 to 54 atoms): 4,809 to 5,408 s each on 32 vCPUs (Intel Xeon).", "a crystal's single points in VASP, in r²SCAN+rVV10, r²SCAN, PBEsol and the LDA, with Bader's charges by critic2 (12 atoms): 143 s on 8 vCPUs (Intel Xeon).", "a crystal's one-shot HSE06 single point in VASP, after one in r²SCAN+rVV10, 3 runs (12 atoms): 174 to 288 s each on 8 vCPUs (AMD EPYC).", "a crystal's HSE06 single point in VASP, after one in r²SCAN+rVV10, 3 runs (12 atoms): 929 to 1,161 s each on 32 vCPUs (AMD EPYC).", "a crystal's single points in VASP, in r²SCAN+rVV10, r²SCAN, PBEsol and the LDA, with Bader's charges by critic2, 2 runs (12 atoms): 169 to 322 s each on 16 vCPUs (AMD EPYC).", "a molecule's r²SCAN+rVV10 relaxation in VASP, and its single points in the other functionals, 2 runs (3 to 4 atoms): 344 to 457 s each on 16 vCPUs (AMD EPYC, Intel Xeon)."]}